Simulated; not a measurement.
{"formula": "YAg", "space_group": "Pm-3m", "property": "surface energy and work function", "of": {"face": "(1 1 1)", "termination": "half a plane of Ag, with Y at 1.05 Å beneath it as cut"}, "method": {"name": "r²SCAN on a slab", "program": "dft", "known_error": "In our r²SCAN tests, work functions were 0.2 eV too low on average and up to 0.7 (37 faces of 16 crystals), and five elements' mean surface energies within 21% of measurement; compounds' are untested."}, "notes": ["The surface stress is rough: in our test on one face of a metal, it went from 0.8 to 1.9 N/m with the mesh and the thickness.", "The cut leaves half of one plane on each side, and a face that ends in a whole plane can have very different values.", "The cut breaks 26.4 Y–Ag (3.14 Å), 13.2 Ag–Ag (3.63 Å) and 13.2 Y–Y (3.63 Å) bonds per nm², for the two new faces together.", "The slab is bare and stoichiometric. A learned potential (PET-OMat) chose its cut and starting positions, from which r²SCAN relaxed it. A reconstruction may have been missed, and no other thickness was tried."], "caution": "The crystal's structure or ground state is in some doubt; see the notes after the results.", "values": {"surface_energy_J_per_m2": 1.18, "work_function_eV": 3.0, "tensile_surface_stress_averaged_over_directions_N_per_m": 1.4, "outer_atoms_move_out_from_slab_middle_A": {"Ag": -0.38}}, "structure": {"cell": {"a": 3.625}, "sites": [["Y", "1a", 0, 0, 0], ["Ag", "1b", 0.5, 0.5, 0.5]], "relaxed_in": "r²SCAN", "starting_structure": "a measured one from the Crystallography Open Database", "slab": {"atoms": 28, "thickness_A": 14.7, "surface_cell": {"a": 5.13, "b": 8.88, "gamma": 90.0}}}, "ground_state": {"method": "r²SCAN", "program": "dft", "energy_above_hull_meV_per_atom": 0, "magnetic_order": "none"}, "notes_on_the_results": {"notes": ["Another cut of this face gives 1.18 J/m², as the mean of its two sides.", "The remaining notes are on the crystal's structure and ground state.", "Learned potentials relaxed some other structures of this formula and put them higher, and DFT didn't calculate them, so one may still be lower."]}, "run_times": {"this_property": ["The learned potential PET-OMat, first guess at the structure, which DFT may not use (2 atoms): 11 s on 4 vCPUs (AMD EPYC).", "The learned potential PET-OMat, screening and relaxations of candidate slabs, 3 runs (at most 112 atoms): from 22 s (1 face) to 39 s (7 faces) on 16 vCPUs (AMD EPYC), summing to 83 s.", "r²SCAN relaxation in a fixed cell, 2 runs (cell with vacuum, 4 steps): 24 s (8 atoms, 100 k-points) and 45 s (12 atoms, 80 k-points) on 4 vCPUs (Intel Xeon 6975P-C).", "r²SCAN relaxation in a fixed cell, 3 runs (cell with vacuum, 4 steps): from 17 s (14 atoms, 64 k-points) to 52 s (28 atoms, 40 k-points) on 16 vCPUs, summing to 92 s.", "r²SCAN single point, 9 runs: from 6 s (2 atoms, 4,050 k-points) to 1.9 min (28 atoms, 77 k-points, cell with vacuum) on 4 vCPUs, summing to 5.6 min.", "r²SCAN single point (16 atoms, 120 k-points, cell with vacuum): 28 s on 16 vCPUs (AMD EPYC).", "Together these used 82 vCPU-minutes.", "These runs were for 5 cuts of its faces together."]}}